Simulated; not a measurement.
{"formula": "Ba3CaIr2O9", "space_group": "C2/c", "property": "surface energy and work function", "of": {"face": "(0 0 1)", "termination": "half a plane of Ca, with BaO3 at 1.28 Å beneath it as cut"}, "method": {"name": "r²SCAN on a slab", "program": "dft"}, "notes": ["The cut leaves half of one plane on each side, and a face that ends in a whole plane can have very different values.", "The cut breaks 19.9 Ba–O (2.93 to 3.04 Å) and 10.0 Ca–O (2.24 Å) bonds per nm², for the two new faces together.", "The slab is bare and stoichiometric. A learned potential (PET-OMat) chose its cut and starting positions, from which r²SCAN relaxed it.", "The values leave out spin–orbit coupling.", "The remaining notes are on the crystal's structure and ground state.", "The crystal's structure is within 0.1 Å of space group P6_3/mmc.", "Without a U, r²SCAN can turn an insulating oxide or halide with moments into a metal.", "The magnetic orders were compared without spin–orbit coupling, which is strong on Ir, and can change which is lowest.", "r²SCAN can give a metal moments that are too large, or that the real one lacks, and can choose the wrong order."], "caution": "Some of these results are doubtful; see the notes after them.", "values": {"surface_energy_J_per_m2": null, "work_function_eV": null}, "structure": {"cell": {"a": 5.895, "b": 10.217, "c": 14.572, "beta": 90.3}, "sites": [["Ba", "4e", 0, -0.0001, 0.25], ["Ba", "8f", 0.001, 0.3333, 0.5863], ["Ca", "4a", 0, 0, 0], ["Ir", "8f", 0.0022, 0.3332, 0.1638], ["O", "4e", 0, 0.4886, 0.25], ["O", "8f", 0.0041, 0.1795, 0.0882], ["O", "8f", 0.2268, 0.4103, 0.4131], ["O", "8f", 0.2334, 0.2554, 0.2515], ["O", "8f", 0.2354, 0.4104, 0.09]], "relaxed_in": "r²SCAN", "starting_structure": "a calculated one from the Materials Project", "slab": {"atoms": 60, "thickness_A": 14.6, "surface_cell": {"a": 5.9, "b": 10.21, "gamma": 90.0}}}, "ground_state": {"method": "r²SCAN", "program": "dft", "energy_above_hull_meV_per_atom": 8, "magnetic_order": "antiferromagnetic"}, "notes_on_the_results": {"notes": ["Those differ slightly, which adds to the error of any difference between the runs, and can by itself fail a check.", "The slab, or the cell that it's set against, may not have kept the crystal's state of spins and orbitals. So its figures are unreliable, and none is given as a value.", "The remaining notes are on the crystal's structure and ground state.", "Another structure of this formula, one from the Materials Project in space group P-3m1, lies 5 meV per atom below the crystal.", "In its magnetic order, a distortion strains the crystal by up to 0.5% and shifts atoms by up to 0.06 Å, which is averaged out in the structure that is given.", "Spin–orbit coupling takes the ground state's density of states at the Fermi level from 0.22 to 0.52 per eV per atom. So large a change may come from a sharp peak, and is then unreliable.", "By the formula's charges, its Ir has four 5d electrons, and in an octahedron spin–orbit coupling usually leaves such an ion with no moment (J = 0). So the real crystal may well have no moments on Ir, and no order of them. In our tests K₂OsBr₆ and Ba₂YIrO₆ kept their moments even with the coupling, though both are really non-magnetic (Warzanowski et al., doi:10.1103/PhysRevB.108.125120, 2023; and Hammerath et al., arXiv:1707.06027, 2017)."], "on_the_method": {"known_error": "None applies, since it gives no value."}}, "run_times": {"this_property": ["The learned potential PET-OMat, first guess at the structure, which DFT may not use (60 atoms): 11 s on 4 vCPUs (AMD EPYC).", "The learned potential PET-OMat, screening and relaxations of candidate slabs, 7 runs: from 9 s (at most 96 atoms) to 6.4 min (at most 164 atoms, 4 faces) on 16 vCPUs, summing to 21 min.", "r²SCAN relaxation in a fixed cell, 3 runs (spin-polarised, cell with vacuum): from 6.4 min (60 atoms, 28 k-points, 9 steps) to 14 min (60 atoms, 28 k-points, 12 steps) on 16 vCPUs (AMD EPYC), summing to 31 min.", "r²SCAN relaxation in a fixed cell (120 atoms, 12 k-points, spin-polarised, cell with vacuum, 6 steps): 8.7 min on 32 vCPUs (AMD EPYC).", "r²SCAN single point, 8 runs (spin-polarised): from 5.5 min (60 atoms, 264 k-points) to 15 min (120 atoms, 20 k-points, cell with vacuum) on 16 vCPUs (AMD EPYC), summing to 60 min.", "r²SCAN single point with band energies, 2 runs (120 atoms, bands at 14 k-points, spin-polarised, cell with vacuum): 13 min (24 k-points) and 21 min (20 k-points) on 16 vCPUs (AMD EPYC).", "r²SCAN relaxation in a fixed cell, with its SCF unconverged (60 atoms, 28 k-points, spin-polarised, cell with vacuum): 22 min on 16 vCPUs (AMD EPYC).", "r²SCAN relaxation in a fixed cell (60 atoms, 28 k-points, spin-polarised, cell with vacuum, 14 steps): 3.9 h on 32 vCPUs (Intel Xeon).", "Together these used 174 vCPU-hours.", "These runs were for 5 cuts of its faces together."]}}